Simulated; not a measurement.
{"formula": "RaEuTa2O7", "space_group": "Immm", "property": "relaxed structure and formation energy", "method": {"name": "r²SCAN", "program": "dft", "known_error": "On oxides and halides in our tests, it missed measured formation enthalpies by 0.07 eV per atom and volumes by 1% on average."}, "notes": ["DFT took every step of the relaxation. No distortion of lower symmetry was looked for, except any that an order of spins or orbitals brings, so the crystal may be unstable against one.", "The values with spin–orbit coupling rest on a further run, with no atom moved and the spins started along c. All the others leave it out.", "The hull is built from a list of measured and predicted phases of these elements, in the same method. Most of those were relaxed by a learned potential and then loosely by DFT, which in a few left the potential's cell as it was.", "In our tests the cohesive energies of 22 transition metals missed by 0.4 eV per atom on average, and a compound carries its elements' errors in proportion.", "The states at the Fermi level are averaged over about 0.1 eV.", "A label such as Eu1 counts that element's sites, in the structure's order.", "The formation energy is relative to bcc Ra, distorted bcc Eu (antiferromagnetic in r²SCAN), bcc Ta and O₂ molecules.", "Our list of phases has no other structure of this formula, so none was compared.", "Nearly all the compounds of Ra from which the hull is built are copies of like elements' compounds, so a missing competing phase is likelier than usual.", "r²SCAN can make the volume of a compound of divalent Eu 5% too small.", "Radium has no stable isotope, so this crystal is radioactive.", "r²SCAN can choose the wrong magnetic order in a metal."], "caution": "Some of these results are doubtful; see the notes after them.", "structure": {"cell": {"a": 4.002, "b": 7.86, "c": 20.651}, "sites": [["Ra", "4i", 0, 0, 0.2383], ["Eu", "2a", 0, 0, 0], ["Eu", "2d", 0.5, 0, 0.5], ["Ta", "8l", 0, 0.2512, 0.3998], ["O", "4h", 0, 0.2069, 0.5], ["O", "4i", 0, 0, 0.3904], ["O", "4j", 0.5, 0, 0.0757], ["O", "8l", 0, 0.2475, 0.0884], ["O", "8l", 0, 0.2953, 0.3112]], "relaxed_in": "r²SCAN", "before_relaxation": {"source": "a guess, made by putting other elements into another crystal's structure, with its cell estimated from like compounds, by learned potentials and a fit to DFT's volumes", "space_group": "Immm", "cell": {"a": 4.019, "b": 7.892, "c": 20.464}, "sites": [["Ra", "4i", 0, 0, 0.2378], ["Eu", "2a", 0, 0, 0], ["Eu", "2d", 0.5, 0, 0.5], ["Ta", "8l", 0, 0.2513, 0.3978], ["O", "4h", 0, 0.2046, 0.5], ["O", "4i", 0, 0, 0.387], ["O", "4j", 0.5, 0, 0.0762], ["O", "8l", 0, 0.2455, 0.0899], ["O", "8l", 0, 0.2976, 0.3079]]}}, "values": {"formation_energy_eV_per_atom": -3.293, "energy_above_hull_meV_per_atom": 0, "cohesive_energy_eV_per_atom": 6.88, "band_gap_eV": 0.0, "states_at_fermi_level_per_eV_per_atom": 0.27, "unenhanced_sommerfeld_coefficient_mJ_per_K2_per_mol_of_atoms": 0.65, "density_g_per_cm3": 8.71, "volume_Å3_per_atom": 14.76, "magnetic_order": "antiferromagnetic", "kind_of_order_is_decided_in_this_method": false, "net_moment_μB_per_formula_unit": 0.0, "formation_energy_with_spin_orbit_eV_per_atom": -3.292, "band_gap_with_spin_orbit_eV": 0.0, "states_at_fermi_level_with_spin_orbit_per_eV_per_atom": 0.26, "dimensions_of_bonding": 3, "is_polar": false, "nearest_neighbours_Å": {"Ta–O": 1.86, "Eu–O": 2.54, "Ra–O": 2.76}, "neighbours": {"Ra": "7 O (4 at 2.76, 2 at 2.77 and 1 at 3.14 Å) [2 more O at 3.66 Å]", "Eu1 and Eu2": "12 O (8 at 2.54 to 2.70 and 4 at 3.02 to 3.05 Å) [distorted EuO₁₂ cuboctahedron]", "Ta": "6 O at 1.86 to 2.10 Å [TaO₆ octahedron, uneven bonds, angles 83 to 97°]", "O1": "2 Ta at 2.10 Å (161° apart) and 4 Eu (2 at 2.58 and 2 at 3.05 Å)", "O2": "2 Ta at 1.98 Å (169° apart), 2 Eu at 3.02 Å and 1 Ra at 3.14 Å", "O3 and O4": "2 Ta at 2.02 Å (151 to 166° apart) and 2 Eu at 2.54 to 2.70 Å", "O5": "1 Ta at 1.86 Å and 3 Ra (2 at 2.76 and 1 at 2.77 Å)"}, "shortest_distances_of_other_pairs_Å": {"Eu–Ta": 3.48, "Ra–Ta": 3.88, "Ta–Ta": 3.91, "Eu–Eu": 3.93}, "lowest_mixture_of_other_formulas": [{"formula": "Eu2Ta2O7", "space_group": "Cmcm", "share_of_atoms": 0.5, "formation_energy_eV_per_atom": -3.303, "structure_is_from": "the Materials Project"}, {"formula": "Ra5Ta4O15", "space_group": "P-3m1", "share_of_atoms": 0.364, "formation_energy_eV_per_atom": -3.222, "structure_is_by_analogy": true}, {"formula": "RaTa2O6", "space_group": "Pbam", "share_of_atoms": 0.136, "formation_energy_eV_per_atom": -3.244, "structure_is_by_analogy": true}], "energy_above_that_mixture_meV_per_atom": -27}, "notes_on_the_results": {"notes": ["Through its 7 O, Ra shares edges with 6 Ra and 2 Ta, and corners with 2 Eu and 4 Ta. Through its 12 O, Eu1 shares faces with 4 Eu and 8 Ta, and corners with 4 Eu. Through its 12 O, Eu2 shares faces with 4 Eu and 8 Ta, and corners with 4 Ra and 4 Eu. Through its 6 O, Ta shares faces with 4 Eu, an edge with 1 Ra, and corners with 2 Ra and 5 Ta (Ta–O–Ta 151 to 169°).", "The relaxed crystal is itself among the listed phases, one built by analogy with a form of BaSrTa₂O₇.", "The magnetic order is undecided, since the lowest states are too close to rank with confidence.", "Any gap is under 0.05 eV, as the valence and conduction bands touch or nearly do. r²SCAN puts europium's filled 4f states too high, which often closes a gap. In that functional the crystal's electrons nearly fill whole bands, so the real one may well be a semiconductor."]}, "run_times": {"relaxation_and_ground_state": ["r²SCAN single point, 6 runs (22 atoms, spin-polarised): from 3.5 min (36 k-points) to 18 min (60 k-points, light settings) on 4 vCPUs (Intel Xeon), summing to 54 min.", "r²SCAN single point, 16 runs (spin-polarised): from 48 s (22 atoms, 96 k-points, light settings) to 26 min (44 atoms, 30 k-points, light settings) on 16 vCPUs, summing to 88 min.", "r²SCAN relaxation, 2 runs (22 atoms, 135 k-points, spin-polarised): 5.7 min (5 steps) and 6.6 min (9 steps) on 16 vCPUs (Intel Xeon).", "r²SCAN single point with band energies (44 atoms, 200 k-points, bands at 134 k-points, spin-polarised): 32 min on 32 vCPUs (Intel Xeon).", "r²SCAN single point with density of states (44 atoms, 36 k-points, 288-point k-mesh for the density of states, spin-polarised): 29 min on 16 vCPUs (Intel Xeon).", "r²SCAN+SOC single point with density of states (44 atoms, 36 k-points, 288-point k-mesh for the density of states): 3.2 h on 16 vCPUs (Intel Xeon).", "Together these used 107 vCPU-hours."]}}